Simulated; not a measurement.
{"material": "amorphous Ca₇₀Zr₃₀", "nominal_atomic_percent": {"Ca": 70.0, "Zr": 30.0}, "how_its_cells_were_made": "The learned potential PET-MAD-S 1.6 cooled 6 melts of about 100 atoms (starting temperature 1700 to 2100 K) at 19 to 23 K/ps, with its pressure corrected to DFT's, to 45% of their starting temperature, and then to 300 K in a few ps. VASP, in r²SCAN at one k-point, without spin, then relaxed each glass's atoms and volume at 0 K. So fast a quench leaves more disorder than a real glass has, and the composition may really crystallise or unmix.", "caution": "Some of these results are doubtful; see the notes after them.", "cells": 6, "density": {"method": "The volume that VASP's r²SCAN gave after the learned potential's quench.", "known_error": "Against 31 measured amorphous metals it was 3% high on average, and its root-mean-square error in a change was 9%.", "g_per_cm3": 2.48}, "resistivity": {"method": "Calculated by the Kubo–Greenwood formula, in r²SCAN without spin, by our plane-wave PAW DFT code, at 500 eV on a shifted 3×3×3 mesh. The formula's delta function is broadened to a half-width of 0.1 eV at 1/e of its height. The cells' conductivities are averaged over the axes and then over the cells. The structure is VASP's relaxed one, with no thermal motion, so the temperature enters only by the Fermi function. Spin–orbit coupling, localisation beyond the cell, and a real sample's impurities, voids and surfaces are left out.", "known_error": "It narrowly missed our bar on 93 measured amorphous metals with under 40% of Mn, Fe and Co. It was about 10% low on average, and the root-mean-square error of the logarithm was 26% (32% among films), against 53% for one constant. By a split made afterwards, the 71 that are based on transition metals give 21% against 28%, with 83% of clearly different pairs in the right order, where our bar is 85%. All ten that measure over 300 µΩ cm came out at 0.4 to 0.7 of that. Only one of the 93 held nitrogen, and none was a boride or phosphide of an early transition metal.", "numerical_tests": "In tests on other cells, a 4×4×4 mesh moved seven resistivities by −2 to +7%. In PBEsol, 200 atoms moved three glasses' by about 1%, and raised a better conductor's by 19%. Our own sum on VASP's matrix elements agreed within 3% in three cells, in r²SCAN and PBEsol.", "cautions": ["Some of these results are doubtful; see the notes after them."], "at_300_k_microohm_cm": 117.0, "its_standard_error_over_the_cells": 4.0, "by_cell_microohm_cm": {"1": 111.0, "2": 115.0, "3": 122.0, "4": 132.0, "5": 120.0, "6": 106.0}, "at_other_broadenings_microohm_cm": {"0.05 eV": 114.0, "0.2 eV": 127.0, "0.4 eV": 159.0}, "notes_on_the_results": {"cautions": ["In cells 1, 3, 5 and 6, the program found no broadening at which the conductivity is level at 300 K.", "Among the checked alloys that were calculated at 100 to 200 µΩ cm, one constant did as well as this method (22%), so a small difference from another such alloy may not be real."]}}, "thermal_conductivity": {"method": "The electrons' part is from the same Kubo–Greenwood sums, in r²SCAN without spin, by our plane-wave PAW DFT code. The vibrations' part is by the harmonic theory of Allen and Feldman, in r²SCAN without spin, by our plane-wave PAW DFT code. That relaxed the atoms of cells 1 and 2 again, and found the force constants by perturbation theory, at 500 eV and Γ with the levels smeared by 0.2 eV. They were interpolated to 4×4×4 wavevectors, and the theory's delta function was given a standard deviation of 0.39 meV. The structure is frozen at every temperature. Anharmonicity and the long free paths of sound waves are left out.", "known_error": "It failed our check on 17 totals from laboratories, with a root-mean-square error of the logarithm of 44%, against 42% for a guess from one resistivity for all. Without one paper's three Fe–Sn films, whose values are indirect, those are 27 and 39%. By a split made afterwards, the seven non-magnetic ones, all bulk glasses of Zr or Pd, give 9 and 15%, but are too few to judge by. The electrons' part has the resistivity's error. In five non-magnetic glasses the vibrations' part was 0.4 to 0.8 of what the measured total leaves after the Wiedemann–Franz law. Only room temperature was compared.", "cautions": ["Some of these results are doubtful; see the notes after them."], "total_at_300_k_w_per_m_k": 6.57, "electrons_part_at_300_k_w_per_m_k": 6.16, "their_lorenz_number_v2_per_k2": 2.41e-08, "vibrations_part_at_300_k_w_per_m_k": 0.41, "total_by_temperature_w_per_m_k": {"100 K": 2.44, "150 K": 3.51, "200 K": 4.55, "250 K": 5.57, "300 K": 6.57, "400 K": 8.56, "500 K": 10.5, "600 K": 12.5}, "notes_on_the_results": {"cautions": ["In cells 1 and 2, some interpolated modes away from Γ are imaginary, and are left out."]}}, "thermopower": {"method": "The same Kubo–Greenwood sums, in r²SCAN without spin, by our plane-wave PAW DFT code.", "known_error": "It isn't converged in the mesh or the broadening, and halving or doubling that flipped its sign in about a third of 270 alloys. In three papers' nine glasses, eight of them based on Ca or Ga, its sign was right, and its root-mean-square error was 4 µV/K, against 6 for guessing zero. It didn't follow their changes with composition.", "at_300_k_microvolt_per_k": 5.5, "its_standard_error_over_the_cells": 1.0, "at_other_broadenings_microvolt_per_k": {"0.05 eV": 5.0, "0.2 eV": 3.9}}, "density_of_states": {"method": "Our sums over the same levels, in r²SCAN without spin, by our plane-wave PAW DFT code, each broadened by exp(−x²/s²) with s = 0.15 eV, and counting both spins.", "known_error": "It wasn't checked against measurements. A measured Sommerfeld coefficient is larger than the bare one, by the electrons' coupling to vibrations and spins.", "at_the_fermi_level_per_ev_and_atom": 1.2, "bare_sommerfeld_coefficient_mj_per_k2_and_mole_of_atoms": 2.8, "by_depth_below_the_fermi_level_per_ev_and_atom": {"0.5 eV": 1.05, "1 eV": 0.89, "1.5 eV": 0.82, "2 eV": 0.78, "2.5 eV": 0.47, "3 eV": 0.31, "3.5 eV": 0.21, "4 eV": 0.11, "4.5 eV": 0.05, "5 eV": 0.0, "5.5 eV": 0.0, "6 eV": 0.0, "6.5 eV": 0.0, "7 eV": 0.0, "7.5 eV": 0.0, "8 eV": 0.0}}, "thermodynamics": {"method": "Our harmonic sums over the modes of cells 1 and 2, in r²SCAN without spin, by our plane-wave PAW DFT code, at constant volume and with no part for electrons or spins.", "known_error": "They weren't checked against measurements. They leave out anharmonicity, expansion, the glass transition and the configurational entropy.", "heat_capacity_j_per_g_k": {"100 K": 0.351, "150 K": 0.4, "200 K": 0.421, "250 K": 0.431, "300 K": 0.436, "400 K": 0.442, "500 K": 0.445, "600 K": 0.446}, "vibrational_entropy_at_300_k_j_per_k_and_mole_of_atoms": 42.3, "zero_point_energy_mev_per_atom": 21.8}, "notes_on_the_results": {"caution": ["Some or all of this alloy's cells have partly unmixed, into domains about as wide as a cell. So the values can depend on the cell's size, and needn't be a uniform glass's."]}, "run_times": ["r²SCAN ground state and Kubo–Greenwood sums in our DFT code, 6 runs (100 atoms): 664 to 843 s each on 16 vCPUs (AMD EPYC).", "r²SCAN relaxation, perturbation theory and Allen–Feldman sums in our DFT code, 2 runs (100 atoms): 6,112 to 8,189 s each on 16 vCPUs (AMD EPYC)."]}